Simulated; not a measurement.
{"formula": "Ba3Ag3Sn", "space_group": "C2/m", "property": "Mössbauer parameters", "of": {"nucleus": "119Sn"}, "method": {"name": "r²SCAN", "program": "dft", "known_error": "In our tests its isomer shifts missed 27 measured ones by 0.12 mm/s on average, and its splittings were typically a quarter off, and too large for tin(II)."}, "notes": ["The parameters are for atoms at rest. Velocities are for the γ ray of 23.87 keV. The splitting has the sign of eQVzz, for the excited level's tabulated quadrupole moment Q of −132 mb (Stone, IAEA, INDC(NDS)-0833, 2021).", "The isomer shift is against CaSnO₃ or SnO₂, from the density at the nucleus by a straight line that is fitted to the measured shifts of 27 sites. How well it ranks similar crystals hasn't been tested.", "Spin–orbit coupling is left out, which can move the gradients at and beside Sn. In our tests it moved some heavy elements' by next to nothing, and Bi's in Bi₂Se₃ by over half."], "structure": {"cell": {"a": 12.322, "b": 4.875, "c": 17.358, "beta": 107.82}, "sites": [["Ba", "4i", 0.0448, 0, 0.2743], ["Ba", "4i", 0.1726, 0, 0.5755], ["Ba", "4i", 0.3219, 0, 0.9097], ["Ag", "4i", 0.0491, 0, 0.9363], ["Ag", "4i", 0.3422, 0, 0.2756], ["Ag", "4i", 0.4704, 0, 0.5746], ["Sn", "4i", 0.4069, 0, 0.1299]], "relaxed_in": "r²SCAN", "starting_structure": "a calculated one from the Alexandria database"}, "values": {"sites": {"Sn": {"isomer_shift_mm_per_s": 1.95, "quadrupole_splitting_mm_per_s": -0.81, "Vzz_1e21_V_per_m2": 8.81, "asymmetry": 0.8, "Vzz_axis": "towards a neighbouring Ag"}}}, "ground_state": {"method": "r²SCAN", "program": "dft", "energy_above_hull_meV_per_atom": 96, "magnetic_order": "none"}, "notes_on_the_results": {"notes": ["By Löwdin's projections, Sn's valence shell holds 1.46 s and 3.31 p electrons, of which the p orbital along the axis of Vzz holds 1.04 electrons, and the two across it 1.13 each on average. These counts move charge from anions to cations, so they compare only between sites with like neighbours, and to about 0.03 electron. In our tests an imbalance of under 0.2 electron followed the gradient poorly. In a few test crystals an s electron was worth about +3.6 mm/s of shift, and a p electron −0.4."]}, "run_times": {"this_property": ["r²SCAN single point with electric field gradients, 2 runs (14 atoms): 24 s (200 k-points) and 46 s (432 k-points) on 16 vCPUs (Intel Xeon).", "r²SCAN single point (14 atoms, 200 k-points): 33 s on 16 vCPUs (Intel Xeon).", "Together these used 27 vCPU-minutes."]}}